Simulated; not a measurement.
{"reaction": "GaH2(vinyl) → GaH2 + vinyl", "what": "Loss of vinyl from dihydrido(vinyl)gallium as a radical, in the gas", "ligands": {"vinyl": "vinyl"}, "about": "Each species is calculated as one uncharged molecule in vacuum, in its lowest form found, whatever its form in a real solid, liquid or vapour. Molecules are chosen to fill series, and some have never been made.", "series": ["Loss of vinyl from MH2(vinyl) as a radical, in the gas", "Loss of X from GaH2X as a radical, in the gas", "Loss of vinyl from Ga(vinyl)Z2 as a radical, in the gas"], "method": {"program": "The DFT code, in Gaussian basis sets, with all electrons and scalar relativity (X2C).", "structures": "Shapes, conformers and spins were searched with the learned potential OrbMol-v2. The lowest few of each spin were then relaxed in PBE0-D3(BJ), which also gave the harmonic vibrations. That used x2c-TZVPPall on C and H, and the energies' basis on other atoms.", "energies": "Single points on those structures, each with a search for lower electronic states, in x2c-TZVPPall (quadruple zeta from K on) with added diffuse functions, and with no counterpoise correction. Open shells are unrestricted, and so is a singlet where that lowers it. Each species has the spin that is lowest in ωB97M-V, which is the main method. ωB97M(2) is a double hybrid.", "CCSD(T)": "On restricted Hartree–Fock orbitals, in x2c-TZVPPall, plus MP2's change on going to x2c-QZVPPall with added diffuse functions. Hf to Hg instead have cc-pwCVTZ-PP and cc-pwCVQZ-PP, with core potentials. The valence is correlated, with any shells just under it, and the rest is frozen. It isn't extrapolated to a complete basis.", "thermal_terms": "An ideal gas at 1 bar, of rigid rotors with PBE0-D3(BJ)'s unscaled harmonic vibrations. The entropy of modes under about 100 cm⁻¹ is damped by Grimme's formula. Only one conformer counts, so entropies and free energies of floppy molecules are rough. All the methods share these terms, and the spin–orbit shift.", "charges_and_bond_orders": "Intrinsic charges and spin populations come from the DFT code's own form of intrinsic atomic orbitals, and bond orders are Wiberg–Mayer indices in similar orbitals.", "spin_orbit_coupling": "Only degenerate radicals' first-order lowering is counted, from their PBE0 orbitals, or for a free atom from the DFT code's built-in PBE atom."}, "check_against_measurements": "This reaction counts as unchecked, as the check had too few cases like it. On 36 measured main-group bond enthalpies (nearly all to H, halogens or alkyls, and none of them to Ga or In), ωB97M-V is off by a mean of 10 kJ/mol (3.1%), and passes the marks that were set beforehand.", "check_of_the_search": "Of 139 random reactions that were searched again, with 2.5 times the effort and other random starts, 0 of 263 species and 2 of 32 saddles came out over 4 kJ/mol lower. The largest fall in a barrier was 41 kJ/mol (13%). The reaction enthalpies moved by a mean of 0.1 kJ/mol (0.04%). That leaves out 1 whose repeat hadn't ended.", "products_less_reactants": {"enthalpy_at_298_K_kJ_per_mol": {"ωB97M-V": 353.5, "PBE0-D3(BJ)": 342.9, "r²SCAN-D4": 329.5, "ωB97M(2)": 360.9, "CCSD(T)": 358.6}, "agreement": "The 5 values agree on its sign. They span 31 kJ/mol, or 9% of ωB97M-V's.", "its_parts_kJ_per_mol": {"ωB97M-V electronic energy": 370.2, "spin–orbit shift": 0.0, "PBE0-D3(BJ) zero-point energy": -21.8, "heating to 298 K": 5.2}, "PBE0-D3(BJ)_entropy_at_298_K_J_per_mol_K": 161, "ωB97M-V_Gibbs_energy_at_1_bar_kJ_per_mol": {"298 K": 305, "500 K": 273, "700 K": 240}, "D3(BJ)_dispersion's_part_of_PBE0's_value_kJ_per_mol": 5.1}, "the_broken_bond_in_PBE0-D3(BJ)": {"ligand": "vinyl", "distances_Å": {"Ga–C": 1.938}, "bond_order": 0.92, "relaxed_force_constant_N_per_m": 255, "ligand's_intrinsic_charge_e": -0.26, "ligand's_Bader_charge_e": -0.43, "electronic_energy_to_part_the_unrelaxed_fragments_kJ_per_mol": 380, "their_relaxation_afterwards_kJ_per_mol": {"the rest": -1, "the ligand": -20}}, "ceilings_on_the_rate": {"method": "A rough ceiling, as no path was searched: the equilibrium constant, times the rate at which the two products would rejoin if every collision of hard spheres 5 Å across did so, and at most kT/h. A barrier to rejoining, a change of spin or the need to line up makes the real rate lower, perhaps by powers of ten. It's the forward rate alone, in the high-pressure limit, so a small molecule at a reactor's pressure can be far slower, and a surface far faster. The rates aren't checked against measurements, and an error of 10 kJ/mol changes one 8-fold at 300 °C. The methods share their entropies, whose error can be tenfold too, and isn't in the spread.", "200 °C": {"log10_of_the_rate_per_s": {"ωB97M-V": -20.6, "PBE0-D3(BJ)": -19.5, "r²SCAN-D4": -18.0, "ωB97M(2)": -21.5, "CCSD(T)": -21.2}, "spread_across_methods_in_powers_of_ten": 3.5, "in_ωB97M-V": {"set_by": "the products' parting", "ΔH_kJ_per_mol": 353, "log10_of_the_prefactor_of_exp(−ΔH/RT)_per_s": 18.4}}, "300 °C": {"log10_of_the_rate_per_s": {"ωB97M-V": -13.9, "PBE0-D3(BJ)": -12.9, "r²SCAN-D4": -11.7, "ωB97M(2)": -14.6, "CCSD(T)": -14.3}, "spread_across_methods_in_powers_of_ten": 2.9, "in_ωB97M-V": {"set_by": "the products' parting", "ΔH_kJ_per_mol": 353, "log10_of_the_prefactor_of_exp(−ΔH/RT)_per_s": 18.3}}, "400 °C": {"log10_of_the_rate_per_s": {"ωB97M-V": -9.1, "PBE0-D3(BJ)": -8.3, "r²SCAN-D4": -7.3, "ωB97M(2)": -9.7, "CCSD(T)": -9.5}, "spread_across_methods_in_powers_of_ten": 2.4, "in_ωB97M-V": {"set_by": "the products' parting", "ΔH_kJ_per_mol": 352, "log10_of_the_prefactor_of_exp(−ΔH/RT)_per_s": 18.2}}}, "species": [{"species": "GaH2(vinyl)", "name": "dihydrido(vinyl)gallium", "formula": "C2H5Ga", "spin": "singlet", "starts_relaxed": {"by the learned potential": 32, "by DFT, until clearly higher": 3}, "in_PBE0-D3(BJ)": {"bonds_to_the_centre": [{"ligand": "H", "count": 2, "distances_Å": {"Ga–H": 1.554}, "bond_order": 0.94, "relaxed_force_constant_N_per_m": 227, "ligand's_intrinsic_charge_e": -0.16}, {"ligand": "vinyl", "count": 1, "distances_Å": {"Ga–C": 1.938}, "bond_order": 0.92, "relaxed_force_constant_N_per_m": 255, "ligand's_intrinsic_charge_e": -0.26}], "angles_degrees": {"C–Ga–H": [117, 122], "H–Ga–H": [121]}, "centre's_charge_e": {"intrinsic": 0.58, "Bader": 1.23}, "dipole_moment_D": 0.81, "highest_filled_level_eV": -8.04, "orbital_gap_eV": 6.29, "zero_point_energy_kJ_per_mol": 144.4, "entropy_at_298_K_J_per_mol_K": 297, "strongest_harmonic_infrared_bands_[cm⁻¹,km/mol]": [[479, 59], [636, 130], [759, 138], [1971, 167], [1982, 208]], "atoms_Å": "Ga 0.000 0.000 0.000; H -1.342 -0.563 0.545; H 0.061 0.810 -1.328; C 2.811 0.230 0.436; C 1.678 -0.267 0.932; H 2.829 0.792 -0.495; H 3.773 0.102 0.927; H 1.733 -0.819 1.867"}}, {"species": "GaH2", "name": "gallium dihydride", "formula": "H2Ga", "spin": "doublet", "⟨S²⟩_in_ωB97M-V": 0.752, "starts_relaxed": {"by the learned potential": 8, "by DFT, until clearly higher": 3}, "in_PBE0-D3(BJ)": {"bonds_to_the_centre": [{"ligand": "H", "count": 2, "distances_Å": {"Ga–H": 1.58}, "bond_order": 0.95, "relaxed_force_constant_N_per_m": 196, "ligand's_intrinsic_charge_e": -0.14}], "angles_degrees": {"H–Ga–H": [121]}, "centre's_charge_e": {"intrinsic": 0.29, "Bader": 0.75}, "centre's_intrinsic_spin_population": 0.84, "dipole_moment_D": 0.19, "highest_filled_level_eV": -5.59, "orbital_gap_eV": 3.2, "zero_point_energy_kJ_per_mol": 26.4, "entropy_at_298_K_J_per_mol_K": 225, "strongest_harmonic_infrared_bands_[cm⁻¹,km/mol]": [[737, 116], [1803, 93], [1872, 370]], "atoms_Å": "Ga 0.000 0.000 0.000; H -1.482 -0.367 0.408; H 0.833 -0.936 -0.963"}}, {"species": "vinyl", "name": "vinyl radical", "formula": "C2H3", "smiles": "[CH]=C", "spin": "doublet", "⟨S²⟩_in_ωB97M-V": 0.762}], "run_times": ["search over shapes, conformers and spins, with the learned potential OrbMol-v2, 3 runs (3 to 8 atoms): 14 to 68 s each on 4 vCPUs (AMD EPYC, Intel Xeon).", "PBE0-D3(BJ) relaxations and vibrations, in the DFT code, 3 runs (3 to 8 atoms): 19 to 208 s each on 4 vCPUs (AMD EPYC).", "single points in four functionals, with PBE0's charges and bond orders, in the DFT code, 3 runs (3 to 8 atoms): 16 to 55 s each on 4 vCPUs (AMD EPYC).", "CCSD(T) in a triple-zeta basis, and MP2 in a quadruple-zeta one, in the DFT code (8 atoms): 19 s on 8 vCPUs (AMD EPYC).", "CCSD(T) in a triple-zeta basis, and MP2 in a quadruple-zeta one, in the DFT code, 2 runs (3 to 5 atoms): 8 to 11 s each on 4 vCPUs (AMD EPYC).", "PBE0-D3(BJ) single points of the two unrelaxed fragments, in the DFT code (3 atoms): 8 s on 4 vCPUs (AMD EPYC)."]}